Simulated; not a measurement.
{"material": "Pbcn V₂C(110) on Fd-3m ScNi₂(100)", "family": "joints between two conductors", "design": {"substrate": "ScNi2", "film": "V2C", "fit": 1}, "method": "One abrupt interface between two stoichiometric slabs in vacuum, at 0 K, with the film strained to the substrate. Indices are on the axes of each space group's standard setting. Each crystal was relaxed beforehand in r²SCAN+rVV10 in VASP. The learned potential PET-MAD ranked its faces and endings, and with D3 chose the arrangement, and but for magnetic metals and some other magnets set the film's thinning and inner displacements and each slab's far face, which DFT holds as they are. r²SCAN+rVV10 in our DFT code (PAW, 480 eV, dipole correction) relaxed up to 6 Å on each side of the interface, and the same atoms of each slab alone, for up to three pairs of endings. The values are those of the pair with the highest work of separation less the cost of its two cuts, which is the potential's less what the bare slabs gain in DFT.", "check_against_measurements": {"summary": "The works were compared with published values for 30 pairs. The 6 pairs of solid elements, whose values rest on estimated surface energies, were 0.27 J/m² off (root mean square), but the 24 of a metal on a carbide, nitride or boride, mostly measured as liquid drops and then raised by 28% (the median by which the solid metals' calculated surface energies exceed their liquids' measured surface tensions), were 1.3 J/m² too high on average, and their differences hardly beat predicting none (1.15 against 1.26 J/m²). The work functions of 41 faces, nearly all of elements, were 0.31 eV off, and 0.11 eV too low on average. Works between other compounds, and the distance, are unchecked. About a fifth of the library was added after this comparison: most of its magnets, ordered alloys and semimetals, every crystal of over 24 atoms, and those with Pr, Nd or a noble gas.", "properties": {"work of separation": {"bar": "missed, with an error in a change of 1.18 J/m², against a bar of 0.45 and 1.44 for predicting no change", "least_change_taken_as_resolved": "1.45 J/m²"}, "contact potential": {"bar": "missed, with an error in a change of 0.41 eV, against a bar of 0.30 and 0.82 for predicting no change", "least_change_taken_as_resolved": "0.45 eV"}}}, "warnings": ["Nothing tests how far the two crystals would react in time, or whether this interface could be grown. Other faces, endings or oxygen contents can give very different values."], "caution": "Some of these results are doubtful; see the notes after them.", "substrate": {"formula": "ScNi2", "space_group": "Fd-3m", "lattice_lengths_A": [6.838, 6.838, 6.838], "face": "(100)", "cells_in_the_ending": 1, "outer_planes_before_relaxing": "Ni, Sc at 0.9 Å, Ni₂ at 1.7 Å, Sc at 2.6 Å (the cut goes through a plane of Ni₂, and leaves it partly filled, with Ni)", "on_the_relaxed_bare_face": "each element's outermost atom lies at a depth of 0.0 Å for Ni and 0.4 Å for Sc", "bare_work_function_eV": 3.87}, "film": {"formula": "V2C", "space_group": "Pbcn", "lattice_lengths_A": [4.504, 5.737, 4.997], "face": "(110)", "cells_in_the_ending": 1, "outer_planes_before_relaxing": "V₂, V₂C₂ at 0.9 Å, V₂C₂ at 1.8 Å, V₂ at 2.7 Å", "on_the_relaxed_bare_face": "each element's outermost atom lies at a depth of 0.0 Å for V and 0.5 Å for C", "note": "The lattice lengths are the unstrained crystal's, and the bare levels the strained film's.", "bare_work_function_eV": 3.32}, "fit": "2 cells of V₂C(110) on 3 of ScNi₂(100), with [001] along [011], in 70.1 Å² and 159 atoms; the film is strained by −0.6% and −3.2% in the plane and +1.5% along its normal", "values": {"work_of_separation_J_per_m2": 4.65, "shortest_distance_across_A": 1.83, "contact_potential_eV": -0.55}, "standard_errors": {"work_of_separation_J_per_m2": 0.06, "contact_potential_eV": 0.18, "shortest_distance_across_A": 0.21}, "definitions": {"work_of_separation_J_per_m2": "The energy to part the interface into two relaxed slabs, with the film still strained.", "shortest_distance_across_A": "The shortest distance between an atom of the substrate and one of the film.", "contact_potential_eV": "The film's work function less the substrate's, on the bare faces that join.", "standard_errors": "Rough allowances for tied endings, a field in a slab, charge in r²SCAN's bands or a semimetal's gap on the k-mesh. They aren't statistical, and leave out the method's own error."}, "search": ["the learned potential PET-MAD, with D3's dispersion, relaxed 72 placings of 9 pairs of endings, and has a work of separation of 4.83 J/m² for this one", "ScNi₂ ends, before relaxing and in one cell of its face, in Ni, Sc at 0.9 Å, Ni₂ at 1.7 Å, Sc at 2.6 Å (the cut goes through a plane of Ni₂, and leaves it partly filled, with Ni)", "V₂C ends, before relaxing and in one cell of its face, in V₂, V₂C₂ at 0.9 Å, V₂C₂ at 1.8 Å, V₂ at 2.7 Å"], "other_endings": ["in the same DFT with ScNi₂ ending in Ni₂, Sc at 0.9 Å, Ni₂ at 1.7 Å, Sc at 2.6 Å and V₂C ending in V₂, V₂ at 0.9 Å, V₂C₂ at 1.7 Å, V₂C₂ at 2.7 Å, which ranks 0.15 J/m² behind: contact potential −0.64 eV and work of separation 4.53 J/m², with a bare work function of 4.33 eV for ScNi₂, a bare work function of 3.69 eV for V₂C and V–Ni nearest across (its joined cell's furthest atom, of V, moved 0.87 Å)", "in the same DFT with V₂C ending in V₂, V₂ at 0.9 Å, V₂C₂ at 1.7 Å, V₂C₂ at 2.7 Å, which ranks 0.28 J/m² behind: contact potential −0.18 eV and work of separation 4.62 J/m², with a bare work function of 3.69 eV for V₂C and V–Ni nearest across (its joined cell's furthest atom, of V, moved 1.51 Å; less sure, for a rearranged joined cell)", "another pair of endings ties with the first, in this ranking or in the potential's alone, so its values could have come first"], "bonding": "shortest distance across 1.83 Å (C–Ni, the film's atom first); contacts within 1.17 times their covalent radii and 0.7 Å of both atoms' shortest: C–Ni 4.3 per nm² at 1.83–2.02 Å, V–Ni 22.8 per nm² at 2.25–2.95 Å, C–Sc 4.3 per nm² at 2.26–2.50 Å, V–Sc 8.6 per nm² at 2.73–3.15 Å", "structure": {"cell_A": [[4.835, 0.0, 0.0], [0.0, 14.505, 0.0], [0.0, 0.0, 38.4]], "symbols": "Ni Sc Ni Ni Sc Ni Ni Sc Ni Ni Sc Ni Ni Sc Ni Ni Sc Ni Ni Sc Ni Ni Sc Ni Ni Sc Ni Ni Sc Ni Ni Sc Ni Ni Sc Ni Ni Sc Ni Ni Sc Ni Ni Sc Ni Ni Sc Ni Ni Sc Ni Ni Sc Ni Ni Sc Ni Ni Sc Ni Ni Sc Ni V V V V C C C C V V V V V V V V C C C C V V V V V V V V C C C C V V V V V V V V C C C C V V V V V V V V C C C C V V V V V V V V C C C C V V V V V V V V C C C C V V V V V V V V C C C C V V V V", "substrate_atoms": 63, "positions_from_the_learned_potential_A": [[4.83, 3.24, 6.54], [2.42, 2.34, 7.0], [3.65, 14.5, 7.85], [1.18, 0.0, 7.85], [4.83, 2.35, 8.75], [2.42, 1.22, 9.52], [2.41, 3.64, 9.52], [4.83, 14.48, 10.4], [1.21, 2.42, 11.25], [3.62, 2.42, 11.24], [2.42, -0.0, 12.09], [4.82, 3.64, 12.93], [0.03, 1.2, 12.95], [2.5, 2.41, 13.79], [3.72, 14.46, 14.68], [1.32, 14.5, 14.67], [0.13, 2.43, 15.37], [2.65, 1.22, 16.42], [2.4, 3.61, 16.28], [0.52, 0.24, 17.28], [4.04, 2.59, 17.68], [4.83, 8.08, 6.54], [2.42, 7.18, 7.0], [3.65, 4.84, 7.85], [1.18, 4.84, 7.85], [4.83, 7.18, 8.75], [2.42, 6.05, 9.52], [2.41, 8.47, 9.52], [4.83, 4.81, 10.4], [1.21, 7.25, 11.25], [3.62, 7.25, 11.24], [2.42, 4.84, 12.09], [4.8, 8.46, 12.93], [4.82, 6.04, 12.91], [2.37, 7.25, 13.79], [3.6, 4.88, 14.63], [1.19, 4.85, 14.61], [4.76, 7.21, 15.44], [2.36, 6.06, 16.37], [2.32, 8.47, 16.37], [4.82, 4.83, 17.14], [0.91, 7.42, 17.92], [4.83, 12.91, 6.54], [2.42, 12.01, 7.0], [3.65, 9.67, 7.85], [1.18, 9.67, 7.85], [4.83, 12.02, 8.75], [2.42, 10.89, 9.52], [2.41, 13.31, 9.52], [4.83, 9.64, 10.4], [1.21, 12.09, 11.25], [3.62, 12.09, 11.24], [2.42, 9.67, 12.09], [0.05, 13.29, 12.96], [4.81, 10.88, 12.94], [2.44, 12.1, 13.79], [3.52, 9.67, 14.59], [1.12, 9.68, 14.61], [0.05, 12.22, 15.57], [2.25, 10.89, 16.3], [2.53, 13.24, 16.45], [4.56, 9.64, 16.96], [3.58, 11.69, 18.02], [0.87, 11.36, 31.86], [4.15, 7.73, 31.86], [1.73, 8.89, 31.04], [3.29, 5.26, 31.04], [2.54, 10.68, 31.32], [2.48, 7.06, 31.32], [0.1, 11.84, 30.17], [0.09, 8.22, 30.17], [0.92, 6.41, 30.26], [4.11, 10.03, 30.26], [1.72, 11.09, 29.33], [3.31, 7.46, 29.33], [0.92, 8.66, 28.43], [4.1, 12.29, 28.43], [1.67, 6.09, 27.58], [3.35, 9.72, 27.58], [2.51, 7.91, 27.54], [2.51, 11.54, 27.54], [0.09, 9.06, 26.64], [0.09, 5.43, 26.64], [0.93, 10.88, 26.59], [4.09, 7.25, 26.59], [1.68, 8.3, 25.75], [3.34, 11.93, 25.75], [0.92, 5.89, 24.85], [4.1, 9.51, 24.85], [1.67, 10.56, 24.01], [3.35, 6.94, 24.01], [2.51, 12.38, 23.95], [2.51, 8.76, 23.95], [0.1, 6.27, 23.07], [0.12, 9.92, 23.04], [0.94, 8.1, 23.0], [4.09, 11.72, 23.03], [1.68, 5.51, 22.15], [3.36, 9.18, 22.2], [0.91, 10.41, 21.21], [4.11, 6.69, 21.3], [1.73, 7.78, 20.48], [3.42, 11.41, 20.4], [2.55, 9.62, 20.45], [2.57, 5.97, 20.35], [0.14, 10.7, 19.16], [0.1, 7.09, 19.54], [0.92, 5.3, 19.64], [4.23, 8.91, 19.67], [1.88, 9.83, 18.63], [3.19, 6.8, 18.6], [0.87, 4.1, 31.86], [4.15, 0.48, 31.86], [1.73, 1.64, 31.04], [3.29, 12.52, 31.04], [2.54, 3.43, 31.32], [2.48, 14.31, 31.32], [0.1, 4.59, 30.17], [0.09, 0.96, 30.17], [0.92, 13.66, 30.26], [4.11, 2.78, 30.26], [1.72, 3.83, 29.33], [3.31, 0.21, 29.33], [0.92, 1.41, 28.43], [4.1, 5.04, 28.43], [1.67, 13.34, 27.58], [3.35, 2.47, 27.58], [2.51, 0.66, 27.54], [2.51, 4.29, 27.54], [0.09, 1.8, 26.64], [0.09, 12.68, 26.64], [0.93, 3.62, 26.59], [4.09, 14.5, 26.59], [1.68, 1.05, 25.75], [3.34, 4.68, 25.75], [0.92, 13.14, 24.85], [4.1, 2.26, 24.85], [1.67, 3.31, 24.01], [3.35, 14.19, 24.01], [2.51, 5.13, 23.95], [2.51, 1.51, 23.95], [0.1, 13.53, 23.06], [0.1, 2.66, 23.04], [0.92, 0.85, 23.0], [4.08, 4.47, 23.01], [1.67, 12.75, 22.16], [3.32, 1.93, 22.18], [0.87, 3.09, 21.21], [4.09, 13.91, 21.27], [1.68, 0.48, 20.43], [3.32, 4.13, 20.28], [2.48, 2.32, 20.4], [2.49, 13.17, 20.38], [0.08, 3.52, 19.21], [0.09, 14.32, 19.45], [0.97, 12.52, 19.27], [4.17, 1.61, 19.73], [1.73, 2.67, 18.56], [3.2, 13.89, 18.69]], "relaxed_positions_A": [[4.83, 3.24, 6.54], [2.42, 2.34, 7.0], [3.65, 14.5, 7.85], [1.18, 0.0, 7.85], [4.83, 2.35, 8.75], [2.42, 1.22, 9.52], [2.41, 3.64, 9.52], [4.83, 14.48, 10.4], [1.21, 2.42, 11.25], [3.62, 2.42, 11.24], [2.42, 0.0, 12.09], [4.82, 3.63, 12.93], [0.04, 1.19, 12.95], [2.49, 2.41, 13.78], [3.72, 14.46, 14.68], [1.33, 14.49, 14.68], [0.12, 2.4, 15.35], [2.68, 1.19, 16.44], [2.36, 3.59, 16.3], [0.56, 0.24, 17.31], [4.05, 2.56, 17.69], [4.83, 8.08, 6.54], [2.42, 7.18, 7.0], [3.65, 4.84, 7.85], [1.18, 4.84, 7.85], [4.83, 7.18, 8.75], [2.42, 6.05, 9.52], [2.41, 8.47, 9.52], [4.83, 4.81, 10.4], [1.21, 7.25, 11.25], [3.62, 7.25, 11.24], [2.42, 4.84, 12.09], [4.8, 8.46, 12.93], [4.82, 6.04, 12.92], [2.36, 7.25, 13.8], [3.58, 4.87, 14.63], [1.17, 4.84, 14.62], [4.76, 7.19, 15.46], [2.34, 6.04, 16.43], [2.34, 8.45, 16.38], [4.75, 4.8, 17.11], [0.91, 7.46, 17.95], [4.83, 12.91, 6.54], [2.42, 12.01, 7.0], [3.65, 9.67, 7.85], [1.18, 9.67, 7.85], [4.83, 12.02, 8.75], [2.42, 10.89, 9.52], [2.41, 13.31, 9.52], [4.83, 9.64, 10.4], [1.21, 12.09, 11.25], [3.62, 12.09, 11.24], [2.42, 9.67, 12.09], [0.04, 13.29, 12.95], [4.81, 10.88, 12.94], [2.44, 12.08, 13.79], [3.51, 9.66, 14.59], [1.12, 9.67, 14.63], [0.05, 12.22, 15.58], [2.27, 10.88, 16.31], [2.54, 13.22, 16.44], [4.56, 9.62, 16.97], [3.62, 11.69, 18.04], [0.87, 11.38, 31.9], [4.14, 7.76, 31.9], [1.73, 8.91, 31.09], [3.29, 5.29, 31.09], [2.54, 10.71, 31.37], [2.48, 7.08, 31.37], [0.1, 11.87, 30.22], [0.09, 8.24, 30.22], [0.92, 6.43, 30.31], [4.1, 10.06, 30.31], [1.71, 11.11, 29.37], [3.3, 7.48, 29.37], [0.92, 8.68, 28.47], [4.09, 12.31, 28.47], [1.66, 6.12, 27.62], [3.35, 9.74, 27.62], [2.51, 7.94, 27.58], [2.51, 11.56, 27.58], [0.09, 9.08, 26.69], [0.09, 5.45, 26.69], [0.93, 10.9, 26.63], [4.09, 7.28, 26.63], [1.67, 8.33, 25.79], [3.34, 11.95, 25.79], [0.92, 5.91, 24.89], [4.09, 9.54, 24.89], [1.67, 10.59, 24.05], [3.34, 6.96, 24.05], [2.51, 12.41, 24.0], [2.51, 8.78, 23.99], [0.11, 6.28, 23.11], [0.12, 9.94, 23.07], [0.93, 8.12, 23.03], [4.09, 11.75, 23.05], [1.69, 5.51, 22.18], [3.35, 9.18, 22.23], [0.9, 10.44, 21.24], [4.11, 6.73, 21.34], [1.73, 7.81, 20.54], [3.41, 11.45, 20.44], [2.55, 9.66, 20.48], [2.59, 6.01, 20.37], [0.15, 10.74, 19.16], [0.12, 7.12, 19.57], [0.97, 5.35, 19.57], [4.24, 8.95, 19.72], [1.9, 9.84, 18.63], [3.22, 6.85, 18.59], [0.87, 4.13, 31.9], [4.14, 0.5, 31.9], [1.73, 1.66, 31.09], [3.29, 12.54, 31.09], [2.54, 3.46, 31.37], [2.48, 14.33, 31.37], [0.1, 4.62, 30.22], [0.09, 0.99, 30.22], [0.92, 13.69, 30.31], [4.1, 2.81, 30.31], [1.71, 3.86, 29.37], [3.3, 0.23, 29.37], [0.92, 1.43, 28.47], [4.09, 5.06, 28.47], [1.66, 13.37, 27.62], [3.35, 2.49, 27.62], [2.51, 0.68, 27.58], [2.51, 4.31, 27.58], [0.09, 1.83, 26.69], [0.09, 12.71, 26.69], [0.93, 3.65, 26.63], [4.09, 14.53, 26.63], [1.67, 1.07, 25.79], [3.34, 4.7, 25.79], [0.92, 13.16, 24.89], [4.09, 2.29, 24.89], [1.67, 3.33, 24.05], [3.34, 14.22, 24.05], [2.51, 5.16, 24.0], [2.51, 1.53, 23.99], [0.1, 13.55, 23.1], [0.1, 2.68, 23.07], [0.92, 0.87, 23.01], [4.08, 4.49, 23.04], [1.67, 12.76, 22.19], [3.32, 1.93, 22.21], [0.87, 3.17, 21.23], [4.08, 13.97, 21.32], [1.66, 0.54, 20.47], [3.36, 4.17, 20.31], [2.49, 2.39, 20.42], [2.49, 13.23, 20.43], [0.1, 3.56, 19.21], [0.09, 14.35, 19.49], [0.99, 12.56, 19.31], [4.19, 1.67, 19.75], [1.74, 2.69, 18.57], [3.21, 13.88, 18.71]], "largest_force_eV_per_A": 0.045}, "notes_on_the_results": {"warnings": ["The joined cell has rearranged, moving an atom of Ni in ScNi₂ by 2.1 Å, and another search could end elsewhere."]}, "run_times": ["structure search with the learned potential PET-MAD and D3 (159 atoms): 454 s on 16 vCPUs (AMD EPYC).", "r²SCAN+rVV10 relaxation of a slab in our DFT code, 7 runs (63 to 159 atoms): 79 to 883 s each on 16 vCPUs (Intel Xeon).", "r²SCAN+rVV10 single point of a slab in our DFT code, 7 runs (63 to 159 atoms): 66 to 747 s each on 16 vCPUs (Intel Xeon)."]}